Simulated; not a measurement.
{"subject": "A step of wet etching: the Si–O bond of SiF₃–OSi(OH)₂F, attacked in water by F⁻, with 3 further water molecules", "context": "The cluster is a free molecule that stands for one site of SiO₂, with no lattice to hold it. The etchant is met in ammonium fluoride and buffered HF. Clusters and etchants are crossed systematically, so this needn't be a workable etch, and one step's rate isn't a film's etch rate.", "cluster_smiles": "O[Si](O)(F)[O:2][Si:1](F)(F)F", "etchant_smiles": "[F-:3]", "numbered_atoms": "1 is the centre, 2 leaves it, and 3 or an atom like it attacks. Protons on N, O, S and halogens are free to move, so the names are of the starting forms.", "total_charge": -1, "method": {"search": "A learned potential (OrbMol-v2), with a correction for the solvent that we fitted to DFT, searched at random for the complexes, intermediates and saddles, with protons passing directly or by way of the other molecules. It kept only paths on which the named etchant breaks the named bond, though a water may bind the centre too, and which leave the cluster's other bonds whole. So an attack by another of the molecules, on another bond or on a capping group may be faster. Most of that search ran on a quicker network that we taught to copy the potential, which then refined the lowest. All structures are closed shells, so no path by way of radicals, or of the solid's own electrons and holes, was searched.", "structures_and_vibrations": "B3LYP-D4 in PySCF, in a C-PCM continuum of water with SMD's radii (but at least 2 Å for metals), then converged the lowest candidates, followed each saddle downhill to both its ends by relaxations in short steps, and gave the vibrations, by differences of its forces. Its basis is def2-SVP on H to F, and def2-TZVP on heavier atoms without the main groups' f functions, with diffuse functions on N, chalcogens and halogens. Every structure, vibration and energy here is from DFT or beyond. ", "energies": "Final energies are single points by PySCF, in the def2-TZVPD basis with density fitting, in SMD's continuum of water at 25 °C, with SMD18's radii for Br and I and at least 2 Å for each metal. Elements past Kr have def2's scalar-relativistic core potentials, and there is no other relativity, no spin–orbit coupling and no counterpoise correction. The second continuum is C-PCM, with 1.2 times the van der Waals radii (1.32 Å for H, and at least 2.4 Å for metals) and no surface tensions. The values in a vacuum are on the same structures. There most ions with two or more negative charges don't bind their last electrons, which only the basis holds in. CCSD(T) is a composite estimate of its basis limit in a vacuum, with ωB97M-V's solvation energy added: Hartree–Fock in quadruple zeta, MP2's correlation extrapolated from triple and quadruple zeta (both by PySCF), and Psi4's DLPNO-CCSD(T) less its local MP2 in triple zeta, with its normal cut-offs, but for a tight one on pairs and looser ones on triples. The bases are jun-cc-pV(n+d)Z for H, B to F and Al to Cl, cc-pwCVnZ for the d block, and aug-cc-pwCVnZ less its highest diffuse shell for the heavier p block, with core potentials from Cu on. The d block's outer cores and the heavier p block's d shells are correlated, and other cores are frozen. On 14 small reactions of ours, the local approximation was 0.014 eV (0.6% of their mean size) from canonical CCSD(T) on average, and at most 0.04 eV (3%), and bound every complex a little too weakly. ωB97M-V was repeated in def2-QZVPPD, as a check of the basis. Psi4 repeated ωB97M-V as a second code, with PCMSolver's IEF-PCM on the same spheres, in the median of five tilings. It began from PySCF's orbitals in a small basis, and took from PySCF SMD's surface tensions and any core potentials' integrals.", "charges_and_bond_orders": "Charges, Wiberg's bond orders (both in intrinsic atomic orbitals) and frontier levels are ωB97M-V's in SMD. Atoms are numbered by their lines in that point's own structure, and angles are in degrees.", "free_energies": "A free energy adds to each method's energy the zero-point and thermal terms of a rigid rotor and harmonic oscillator, with Grimme's free-rotor entropy for soft modes, at 1 mol/L. Each state is the lowest arrangement that was found for it, with no symmetry number or entropy of conformers, so values are for one bond. Changes of conformer and of hydrogen bonds, the moves of protons away from an intermediate's centre or within the reactants' and products' complexes, and a metal's uptake of water are all taken to be fast.", "barriers_and_rates": "The barrier is the largest rise in free energy along the path, from the separate reactants, their complex, or any intermediate that is reached before that rise's top. B3LYP-D4, with estimated thermal terms, judges which minima off the path are so reached. But where such a minimum seemed deep enough to raise the barrier, and its way in lay within about 30 kJ/mol of that top, ωB97M-V at 25 °C settles it for all methods. Every method's barrier is along the path that is lowest by ωB97M-V, which needn't be its own lowest. Rates are Eyring's, with no tunnelling or recrossing. The continuum is that of pure water at 25 °C at every temperature, which is a rough stand-in for a hot or concentrated bath, and its own entropy is counted in the energy. Bringing molecules together costs a gas's entropy here, so a barrier from the separate reactants probably grows too fast with temperature, by roughly 15 kJ/mol in 100 K, and these rates give no reliable activation energy."}, "known_errors": "These calculations missed their check against measurements, in every method. On 31 measured rates of molecules in water, ωB97M-V's barriers are 13 kJ/mol (17%) off on average, which is over a hundredfold in rate. It orders 49 of 53 clearly different pairs of molecules' rates rightly, but its differences are about as far off as the measured ones are large. Against 19 etch rates of Si, Ge and their compounds, each taken as one site's barrier, it's 27 kJ/mol (30%) off, and orders only 16 of 21 clear pairs rightly, so it doesn't predict selectivities. Its 22 activation energies are 30 kJ/mol (51%) too low on average. No molecule tested an oxidation, fluoride's attack on Si, or any bond of Si or Ge but Si–O, and nothing tested HfO₂, ZrO₂, a low-k film or any III–V compound but AlN. For Si–O bonds, ωB97M-V's barriers are 13 kJ/mol (19%) too high on average for four methylsiloxanes with H₃O⁺ and OH⁻, but 30 (30%) too low against six etch rates of silica. In our own tests, three new searches in place of the one, with an earlier and less thorough way of following them up, moved 102 barriers by 4 kJ/mol (6%) on average, 13 of them by over 10, and by at most 26. Converging and vibrating the structures again in a triple-zeta basis on every atom moved 21 smaller cases' barriers by 1.2 kJ/mol (1.4%) on average, and by at most 4. The forces leave out the grid's response. Adding it, on a finer grid, moved 34 structures' free energies by 0.3 kJ/mol on average (0.4% of a typical barrier), and by at most 3.", "separate_reactants": {"about": "The zero of every level is the cluster alone at 1 mol/L, and the etchant together with its waters at 1 mol/L, each in the continuum.", "cluster": {"centre": "Si6", "centre's_charge": 2.17, "centre's_neighbours": [{"atoms": "Si6–O5", "group": "O(Si), which leaves", "length_ang": 1.58, "bond_order": 0.77, "charge": -1.03, "hydrogen_bonds_accepted": 0}, {"atoms": "Si6–F7", "group": "F", "length_ang": 1.582, "bond_order": 0.67, "charge": -0.56, "hydrogen_bonds_accepted": 0, "angle_from_the_leaving_atom": 112}, {"atoms": "Si6–F8", "group": "F", "length_ang": 1.582, "bond_order": 0.67, "charge": -0.56, "hydrogen_bonds_accepted": 0, "angle_from_the_leaving_atom": 112}, {"atoms": "Si6–F9", "group": "F", "length_ang": 1.581, "bond_order": 0.67, "charge": -0.56, "hydrogen_bonds_accepted": 0, "angle_from_the_leaving_atom": 111}], "highest_filled_eV": -12.473, "lowest_empty_eV": 0.453, "imaginary_modes_counted_as_real_per_cm": ["12i"]}, "etchant_with_its_waters": {"molecules": "F⁻ + 3 H₂O", "highest_filled_eV": -11.043, "imaginary_modes_counted_as_real_per_cm": ["44i"]}}, "mechanism": "associative: the centre takes a new group, and the bond breaks afterwards", "lowest_path_found": [{"point": "the reactants' complex", "molecules": "Si₂H₂O₃F₄ + F⁻ + 3 H₂O", "free_energy_at_25_C_kJ_per_mol": {"ωB97M-V": 7.8, "PBE0-D3(BJ)": 4.9, "r²SCAN-D4": -3.5, "LC-ωPBE-D3(BJ)": 14.7, "ωB97M-V in C-PCM": -2.3}, "energy_without_thermal_terms_by_ωB97M-V_kJ_per_mol": -74.3, "centre": "Si6", "centre's_charge": 2.13, "centre's_neighbours": [{"atoms": "Si6–O5", "group": "O(Si), which leaves", "length_ang": 1.578, "bond_order": 0.78, "charge": -1.02, "hydrogen_bonds_accepted": 0}, {"atoms": "Si6–F7", "group": "F", "length_ang": 1.585, "bond_order": 0.66, "charge": -0.57, "hydrogen_bonds_accepted": 0, "angle_from_the_leaving_atom": 115}, {"atoms": "Si6–F8", "group": "F", "length_ang": 1.585, "bond_order": 0.66, "charge": -0.57, "hydrogen_bonds_accepted": 0, "angle_from_the_leaving_atom": 116}, {"atoms": "Si6–F9", "group": "F", "length_ang": 1.598, "bond_order": 0.64, "charge": -0.58, "hydrogen_bonds_accepted": 0, "angle_from_the_leaving_atom": 107}]}, {"point": "held point 1", "what": "No lower saddle was found for this part, in which Si6–F10 forms. In its place this is the structure relaxed with Si6–F10 held apart, from which DFT falls to the bonded side when it's let go.", "force_left_on_that_bond_eV_per_ang": 0.05, "free_energy_at_25_C_kJ_per_mol": {"ωB97M-V": 6.5, "PBE0-D3(BJ)": 1.1, "r²SCAN-D4": -5.7, "LC-ωPBE-D3(BJ)": 8.6, "ωB97M-V in C-PCM": 3.6}, "energy_without_thermal_terms_by_ωB97M-V_kJ_per_mol": -67.7, "note": "By ωB97M-V, with the thermal terms, it lies under a neighbouring minimum, and so is no barrier from that side.", "centre": "Si6", "centre's_charge": 2.15, "centre's_neighbours": [{"atoms": "Si6–O5", "group": "O(Si), which leaves", "length_ang": 1.574, "bond_order": 0.79, "charge": -1.02, "hydrogen_bonds_accepted": 0}, {"atoms": "Si6–F7", "group": "F", "length_ang": 1.583, "bond_order": 0.66, "charge": -0.56, "hydrogen_bonds_accepted": 0, "angle_from_the_leaving_atom": 113}, {"atoms": "Si6–F8", "group": "F", "length_ang": 1.582, "bond_order": 0.66, "charge": -0.56, "hydrogen_bonds_accepted": 0, "angle_from_the_leaving_atom": 113}, {"atoms": "Si6–F9", "group": "F", "length_ang": 1.588, "bond_order": 0.66, "charge": -0.57, "hydrogen_bonds_accepted": 0, "angle_from_the_leaving_atom": 110}, {"atoms": "Si6–F10", "group": "F", "length_ang": 3.278, "bond_order": 0, "charge": -0.67, "hydrogen_bonds_accepted": 3, "angle_from_the_leaving_atom": 78}]}, {"point": "intermediate 1", "what": "an adduct", "molecules": "Si₂H₂O₃F₅⁻ + 3 H₂O", "free_energy_at_25_C_kJ_per_mol": {"ωB97M-V": -49.5, "PBE0-D3(BJ)": -46.2, "r²SCAN-D4": -52.4, "LC-ωPBE-D3(BJ)": -42.5, "ωB97M-V in C-PCM": -55.2}, "energy_without_thermal_terms_by_ωB97M-V_kJ_per_mol": -129.4, "centre": "Si6", "centre's_charge": 2.06, "centre's_neighbours": [{"atoms": "Si6–O5", "group": "O(Si), which leaves", "length_ang": 1.644, "bond_order": 0.68, "charge": -1.03, "hydrogen_bonds_accepted": 0}, {"atoms": "Si6–F7", "group": "F", "length_ang": 1.703, "bond_order": 0.5, "charge": -0.61, "hydrogen_bonds_accepted": 1, "angle_from_the_leaving_atom": 91}, {"atoms": "Si6–F8", "group": "F", "length_ang": 1.711, "bond_order": 0.5, "charge": -0.61, "hydrogen_bonds_accepted": 1, "angle_from_the_leaving_atom": 93}, {"atoms": "Si6–F9", "group": "F", "length_ang": 1.631, "bond_order": 0.6, "charge": -0.6, "hydrogen_bonds_accepted": 0, "angle_from_the_leaving_atom": 120}, {"atoms": "Si6–F10", "group": "F", "length_ang": 1.631, "bond_order": 0.6, "charge": -0.6, "hydrogen_bonds_accepted": 0, "angle_from_the_leaving_atom": 120}]}, {"point": "saddle 1", "what": "Between the two ends of its descents, Si6–O11 forms.", "unstable_mode_per_cm": "87i", "that_mode_mostly_changes": ["Si6–O11"], "free_energy_at_25_C_kJ_per_mol": {"ωB97M-V": -26.8, "PBE0-D3(BJ)": -17.4, "r²SCAN-D4": -27.6, "LC-ωPBE-D3(BJ)": -16.0, "ωB97M-V in C-PCM": -32.4}, "energy_without_thermal_terms_by_ωB97M-V_kJ_per_mol": -112.0, "centre": "Si6", "centre's_charge": 2.04, "centre's_neighbours": [{"atoms": "Si6–O5", "group": "O(Si), which leaves", "length_ang": 1.67, "bond_order": 0.65, "charge": -1.03, "hydrogen_bonds_accepted": 0}, {"atoms": "Si6–F7", "group": "F", "length_ang": 1.697, "bond_order": 0.52, "charge": -0.62, "hydrogen_bonds_accepted": 1, "angle_from_the_leaving_atom": 91}, {"atoms": "Si6–F8", "group": "F", "length_ang": 1.63, "bond_order": 0.59, "charge": -0.61, "hydrogen_bonds_accepted": 0, "angle_from_the_leaving_atom": 108}, {"atoms": "Si6–F9", "group": "F", "length_ang": 1.647, "bond_order": 0.59, "charge": -0.61, "hydrogen_bonds_accepted": 0, "angle_from_the_leaving_atom": 146}, {"atoms": "Si6–F10", "group": "F", "length_ang": 1.7, "bond_order": 0.51, "charge": -0.61, "hydrogen_bonds_accepted": 1, "angle_from_the_leaving_atom": 89}, {"atoms": "Si6–O11", "group": "OH₂", "length_ang": 2.905, "bond_order": 0.06, "charge": -0.8, "hydrogen_bonds_accepted": 0, "angle_from_the_leaving_atom": 76}]}, {"point": "intermediate 2", "what": "an adduct", "molecules": "Si₂H₄O₄F₅⁻ + 2 H₂O", "free_energy_at_25_C_kJ_per_mol": {"ωB97M-V": -43.3, "PBE0-D3(BJ)": -32.3, "r²SCAN-D4": -44.6, "LC-ωPBE-D3(BJ)": -34.7, "ωB97M-V in C-PCM": -46.2}, "energy_without_thermal_terms_by_ωB97M-V_kJ_per_mol": -137.5, "centre": "Si6", "centre's_charge": 1.98, "centre's_neighbours": [{"atoms": "Si6–O5", "group": "O(Si), which leaves", "length_ang": 1.723, "bond_order": 0.56, "charge": -1.04, "hydrogen_bonds_accepted": 0}, {"atoms": "Si6–F7", "group": "F", "length_ang": 1.711, "bond_order": 0.49, "charge": -0.63, "hydrogen_bonds_accepted": 1, "angle_from_the_leaving_atom": 92}, {"atoms": "Si6–F8", "group": "F", "length_ang": 1.674, "bond_order": 0.54, "charge": -0.64, "hydrogen_bonds_accepted": 0, "angle_from_the_leaving_atom": 95}, {"atoms": "Si6–F9", "group": "F", "length_ang": 1.69, "bond_order": 0.52, "charge": -0.64, "hydrogen_bonds_accepted": 0, "angle_from_the_leaving_atom": 172}, {"atoms": "Si6–F10", "group": "F", "length_ang": 1.712, "bond_order": 0.49, "charge": -0.62, "hydrogen_bonds_accepted": 1, "angle_from_the_leaving_atom": 90}, {"atoms": "Si6–O11", "group": "OH₂", "length_ang": 1.942, "bond_order": 0.36, "charge": -0.69, "hydrogen_bonds_accepted": 0, "angle_from_the_leaving_atom": 87}]}, {"point": "saddle 2", "what": "Between the two ends of its descents, Si6–O5 breaks, H17 moves from O11 to O12 and H19 moves from O12 to O5.", "unstable_mode_per_cm": "554i", "that_mode_mostly_changes": ["O5–H19", "O12–H19"], "free_energy_at_25_C_kJ_per_mol": {"ωB97M-V": -3.7, "PBE0-D3(BJ)": 2.9, "r²SCAN-D4": -15.0, "LC-ωPBE-D3(BJ)": 1.0, "ωB97M-V in C-PCM": -4.4}, "energy_without_thermal_terms_by_ωB97M-V_kJ_per_mol": -86.9, "centre": "Si6", "centre's_charge": 1.97, "centre's_neighbours": [{"atoms": "Si6–O5", "group": "O(Si), which leaves", "length_ang": 1.888, "bond_order": 0.41, "charge": -0.94, "hydrogen_bonds_accepted": 1}, {"atoms": "Si6–F7", "group": "F", "length_ang": 1.715, "bond_order": 0.48, "charge": -0.61, "hydrogen_bonds_accepted": 1, "angle_from_the_leaving_atom": 88}, {"atoms": "Si6–F8", "group": "F", "length_ang": 1.687, "bond_order": 0.53, "charge": -0.64, "hydrogen_bonds_accepted": 0, "angle_from_the_leaving_atom": 176}, {"atoms": "Si6–F9", "group": "F", "length_ang": 1.712, "bond_order": 0.49, "charge": -0.63, "hydrogen_bonds_accepted": 0, "angle_from_the_leaving_atom": 85}, {"atoms": "Si6–F10", "group": "F", "length_ang": 1.694, "bond_order": 0.51, "charge": -0.65, "hydrogen_bonds_accepted": 0, "angle_from_the_leaving_atom": 89}, {"atoms": "Si6–O11", "group": "OH", "length_ang": 1.762, "bond_order": 0.56, "charge": -0.88, "hydrogen_bonds_accepted": 1, "angle_from_the_leaving_atom": 90}], "other_changing_bonds": [{"atoms": "O5–H19", "length_ang": 1.262, "bond_order": 0.36}, {"atoms": "O11–H17", "length_ang": 1.548, "bond_order": 0.18}, {"atoms": "O12–H17", "length_ang": 1.032, "bond_order": 0.64}, {"atoms": "O12–H19", "length_ang": 1.159, "bond_order": 0.46}]}, {"point": "the products' complex", "molecules": "SiHOF₄⁻ + SiH₃O₃F + 2 H₂O", "free_energy_at_25_C_kJ_per_mol": {"ωB97M-V": -38.5, "PBE0-D3(BJ)": -34.7, "r²SCAN-D4": -42.5, "LC-ωPBE-D3(BJ)": -30.8, "ωB97M-V in C-PCM": -42.2}, "energy_without_thermal_terms_by_ωB97M-V_kJ_per_mol": -125.5, "centre": "Si6", "centre's_charge": 2.05, "centre's_neighbours": [{"atoms": "Si6–O5", "group": "OH(Si), which leaves", "length_ang": 3.984, "bond_order": 0, "charge": -0.95, "hydrogen_bonds_accepted": 0}, {"atoms": "Si6–F7", "group": "F", "length_ang": 1.688, "bond_order": 0.53, "charge": -0.65, "hydrogen_bonds_accepted": 0}, {"atoms": "Si6–F8", "group": "F", "length_ang": 1.703, "bond_order": 0.49, "charge": -0.61, "hydrogen_bonds_accepted": 1}, {"atoms": "Si6–F9", "group": "F", "length_ang": 1.633, "bond_order": 0.6, "charge": -0.6, "hydrogen_bonds_accepted": 0}, {"atoms": "Si6–F10", "group": "F", "length_ang": 1.633, "bond_order": 0.6, "charge": -0.6, "hydrogen_bonds_accepted": 0}, {"atoms": "Si6–O11", "group": "OH", "length_ang": 1.668, "bond_order": 0.69, "charge": -0.88, "hydrogen_bonds_accepted": 1}]}], "barrier": {"at_25_C_kJ_per_mol": {"ωB97M-V": 45.8, "PBE0-D3(BJ)": 49.1, "r²SCAN-D4": 37.4, "LC-ωPBE-D3(BJ)": 43.5, "ωB97M-V in C-PCM": 50.9}, "range_over_the_methods_kJ_per_mol": 13.5, "that_range_as_percent_of_ωB97M-V's_barrier": 29, "by_ωB97M-V_it_runs": "from intermediate 1 to saddle 2", "its_parts_by_ωB97M-V_kJ_per_mol": {"energy_in_a_vacuum": 80.6, "the_continuum": -38.1, "zero_point_energy": -6.2, "thermal_enthalpy": -6.7, "minus_T_times_entropy": 16.2}, "the_same_rise_by_the_structures'_B3LYP-D4_kJ_per_mol": 50.7, "the_same_rise_in_repeats_kJ_per_mol": {"ωB97M-V/def2-QZVPPD": 50.9, "ωB97M-V by Psi4": 45.5}}, "rates": [{"celsius": 25, "barrier_by_ωB97M-V_kJ_per_mol": 45.8, "log10_of_the_rate_per_second_with_1_mol_per_L_of_etchant": {"ωB97M-V": 4.8, "PBE0-D3(BJ)": 4.2, "r²SCAN-D4": 6.2, "LC-ωPBE-D3(BJ)": 5.2, "ωB97M-V in C-PCM": 3.9}}, {"celsius": 80, "barrier_by_ωB97M-V_kJ_per_mol": 48.1, "log10_of_the_rate_per_second_with_1_mol_per_L_of_etchant": {"ωB97M-V": 5.7, "PBE0-D3(BJ)": 5.3, "r²SCAN-D4": 7.0, "LC-ωPBE-D3(BJ)": 6.1, "ωB97M-V in C-PCM": 5.0}}], "net_reaction": {"about": "That bond's reaction with the neutral reagent, between separate molecules in the continuum with no explicit water, each at 1 mol/L but for water, which is pure. Against eight measured equilibria, ωB97M-V's net reactions are 28 kJ/mol (109%) too favourable for the four in which HF replaces a borate's OH, and 6 (47%) off on average for the rest. Against the NBS tables (Wagman et al., J. Phys. Chem. Ref. Data 11, Suppl. 2, 1982), ωB97M-V in SMD hydrates a lone HF 14 kJ/mol (43%) too weakly, and a water 4 kJ/mol (16%) too strongly, which by itself makes the side with HF too high.", "smiles": "F + O[Si](O)(F)O[Si](F)(F)F >> F[Si](F)(F)F + O[Si](O)(O)F", "free_energy_at_25_C_kJ_per_mol": {"ωB97M-V": -16.0, "PBE0-D3(BJ)": -14.4, "r²SCAN-D4": -19.0, "LC-ωPBE-D3(BJ)": -12.2, "CCSD(T)": -15.8, "ωB97M-V in C-PCM": -12.6}, "energy_without_thermal_terms_by_ωB97M-V_kJ_per_mol": -7.9}, "other_saddles_or_held_points": {"about": "These are the structures' own B3LYP-D4 energies, with no thermal terms, above the reactants' complex. None is on the paths above.", "list": [{"between": ["an adduct", "an adduct"], "is_a_saddle": true, "energy_kJ_per_mol": -6.1, "changing_bonds_ang": ["O–H 1.22", "O–H 1.19"]}, {"between": ["intermediate 2", "an adduct"], "is_a_saddle": true, "energy_kJ_per_mol": -2.7, "changing_bonds_ang": ["O–H 1.52", "O–H 1.13", "O–H 1.03", "O–H 1.30"]}, {"between": ["an adduct", "an adduct"], "is_a_saddle": true, "energy_kJ_per_mol": -1.3, "changing_bonds_ang": ["O–H 1.22", "O–H 1.19"]}, {"between": ["the reactants' complex", "an adduct"], "is_a_saddle": true, "energy_kJ_per_mol": 0.2, "changing_bonds_ang": ["Si–O 2.57"]}, {"between": ["an adduct", "an adduct"], "is_a_saddle": true, "energy_kJ_per_mol": 22.9, "changing_bonds_ang": ["O–H 1.39", "O–H 1.19", "O–H 1.08", "O–H 1.22"]}, {"between": ["the products' complex", "an adduct"], "is_a_saddle": true, "energy_kJ_per_mol": 28.3, "changing_bonds_ang": ["O–H 1.42", "O–Si 1.97", "O–H 1.17", "O–H 1.06", "O–H 1.25"]}]}, "starts_in_the_search": 9951, "series": ["SiF₃ bound to another Si through O, in which what changes is the group that leaves", "SiF₃–OSi(OH)₂F with each etchant"], "structures_ang": {"the separate cluster": ["O -1.626 -0.254 -1.285", "Si -0.560 0.776 -0.657", "O 0.431 1.344 -1.794", "F -1.292 1.997 0.077", "O 0.223 -0.018 0.522", "Si 0.811 -1.156 1.448", "F -0.215 -2.343 1.649", "F 2.135 -1.773 0.841", "F 1.168 -0.588 2.879", "H -2.148 -0.030 -2.071", "H 1.074 2.046 -1.608"], "the reactants' complex": ["O 0.438 -2.163 0.233", "Si 1.208 -1.281 -0.874", "O 0.337 -0.690 -2.083", "F 2.292 -2.266 -1.529", "O 2.086 -0.096 -0.160", "Si 2.521 1.039 0.846", "F 2.303 2.518 0.319", "F 1.982 0.892 2.329", "F 4.107 0.943 1.017", "F -1.316 1.083 -1.563", "O -0.264 1.425 0.793", "O -3.213 -0.477 -0.650", "O -1.507 -0.926 1.486", "H -1.095 -0.029 1.441", "H -0.351 0.051 -1.907", "H -0.688 1.428 -0.108", "H -0.482 2.281 1.191", "H -2.532 0.121 -1.062", "H -3.285 -1.232 -1.254", "H -2.211 -0.875 0.794", "H -0.328 -1.746 0.742"], "held point 1": ["O -0.262 -0.023 -2.824", "Si -0.050 -1.359 -1.955", "O -1.362 -2.051 -1.334", "F 0.583 -2.442 -2.955", "O 1.068 -1.104 -0.788", "Si 1.886 -0.657 0.481", "F 1.168 -1.013 1.845", "F 2.236 0.886 0.489", "F 3.282 -1.414 0.517", "F -0.855 1.116 0.782", "O -0.341 2.199 -1.462", "O 0.124 1.984 3.035", "O -2.261 -1.000 0.876", "H -0.286 0.869 -2.346", "H -1.746 -1.687 -0.472", "H 0.539 2.600 -1.406", "H -0.527 1.825 -0.545", "H 0.734 1.297 3.340", "H -0.236 1.639 2.174", "H -1.976 -1.513 1.648", "H -1.718 -0.152 0.899"], "intermediate 1": ["O -0.380 -2.425 0.038", "Si -0.770 -1.013 0.708", "O -0.761 -1.223 2.310", "F -2.271 -0.608 0.251", "O 0.190 0.179 0.182", "Si 0.469 1.798 0.159", "F 1.764 1.594 -0.928", "F -0.807 2.126 1.251", "F -0.277 2.741 -0.943", "F 1.507 2.468 1.224", "O 1.651 -0.140 -3.058", "O -1.129 1.020 3.739", "O 0.327 -2.457 -2.505", "H -0.126 -2.449 -0.932", "H -0.928 -0.439 2.901", "H 2.568 -0.301 -3.326", "H 1.712 0.465 -2.290", "H -1.060 1.611 2.961", "H -2.036 1.133 4.062", "H -0.446 -2.466 -3.090", "H 0.803 -1.612 -2.715"], "saddle 1": ["O -0.811 2.125 -0.968", "Si -0.725 1.807 0.614", "O 0.538 2.580 1.303", "F -2.070 2.458 1.226", "O -0.739 0.236 0.949", "Si 0.016 -0.941 1.863", "F 0.796 0.242 2.796", "F -1.000 -1.389 3.056", "F 1.360 -1.876 2.038", "F -0.558 -2.111 0.771", "O 1.999 -0.206 -0.128", "O 0.429 0.247 -2.393", "O -1.186 -1.847 -1.879", "H -0.342 1.499 -1.586", "H 0.684 0.329 -3.324", "H -2.124 -1.616 -1.954", "H 0.941 2.088 2.040", "H 1.563 -0.091 -1.000", "H 2.433 -1.069 -0.180", "H -1.023 -1.932 -0.915", "H -0.183 -0.534 -2.329"], "intermediate 2": ["O -0.739 2.258 -0.994", "Si -0.831 1.831 0.574", "O 0.207 2.703 1.492", "F -2.313 2.299 1.019", "O -0.667 0.262 0.804", "Si 0.380 -0.891 1.540", "F 1.173 0.328 2.442", "F -0.661 -1.252 2.800", "F 1.552 -1.992 2.061", "F -0.285 -2.118 0.548", "O 1.638 -0.506 0.111", "O 0.500 0.151 -2.179", "O -1.405 -1.718 -1.887", "H -0.267 1.607 -1.570", "H 0.996 0.116 -3.011", "H -2.286 -1.321 -1.806", "H 0.753 2.126 2.063", "H 1.264 -0.292 -0.799", "H 2.326 -1.181 -0.005", "H -1.111 -1.880 -0.964", "H -0.224 -0.530 -2.240"], "saddle 2": ["O 0.973 -1.400 -2.461", "Si 1.435 -0.748 -1.039", "O 2.241 0.643 -1.211", "F 2.507 -1.828 -0.502", "O 0.260 -0.697 0.086", "Si -1.480 0.001 -0.146", "F -0.954 1.396 0.701", "F -2.989 0.699 -0.430", "F -0.866 0.656 -1.604", "F -1.923 -1.418 -0.959", "O -1.956 -0.688 1.405", "O 0.242 -1.381 2.376", "O 1.230 2.783 0.001", "H 0.373 2.382 0.268", "H 1.889 1.474 -0.781", "H -2.533 -1.457 1.290", "H -0.755 -1.135 2.273", "H 0.647 -0.727 2.971", "H 0.444 -1.075 1.276", "H 0.997 3.487 -0.625", "H 0.219 -0.966 -2.890"], "the products' complex": ["O 1.414 2.162 0.317", "Si 0.475 1.612 1.520", "O -1.112 1.921 1.354", "F 0.908 2.512 2.787", "O 0.785 0.052 1.826", "Si 1.058 -0.910 -2.031", "F 2.384 -1.935 -2.234", "F -0.289 0.111 -1.823", "F 0.397 -1.964 -0.973", "F 0.646 -1.111 -3.598", "O 2.037 0.352 -1.551", "O -2.352 -0.017 -0.085", "O -1.357 -1.541 1.993", "H 1.643 1.524 -0.410", "H -1.660 1.285 0.828", "H -1.172 -2.457 1.737", "H 2.983 0.139 -1.519", "H -1.727 -0.065 -0.840", "H 0.023 -0.582 1.941", "H -1.843 -1.152 1.230", "H -3.240 0.063 -0.467"]}, "run_times": ["search by a learned potential (OrbMol-v2) plus a model of solvation, 3 runs (10 to 21 atoms): 83 to 1,629 s each on 16 vCPUs (AMD EPYC, Intel Xeon).", "convergence of saddles, with the descents to their ends, by B3LYP-D4 in C-PCM water, in PySCF, 11 runs (21 atoms): 224 to 875 s each on 8 vCPUs (AMD EPYC, Intel Xeon).", "relaxation of the lowest candidates by B3LYP-D4 in C-PCM water, in PySCF, 5 runs (21 atoms): 290 to 474 s each on 8 vCPUs (AMD EPYC, Intel Xeon).", "vibrations by B3LYP-D4 in C-PCM water, in PySCF, 8 runs (11 to 21 atoms): 98 to 696 s each on 16 vCPUs (AMD EPYC, Intel Xeon).", "def2-TZVPD single points in PySCF, in four functionals in SMD water, and in ωB97M-V also in C-PCM and a vacuum, 14 runs (2 to 21 atoms): 11 to 1,082 s each on 4 vCPUs (AMD EPYC, Intel Xeon).", "relaxation of the lowest candidates by B3LYP-D4 in C-PCM water, in PySCF, 5 runs (2 to 11 atoms): 12 to 410 s each on 4 vCPUs (AMD EPYC, Intel Xeon).", "vibrations by B3LYP-D4 in C-PCM water, in PySCF, 4 runs (2 to 10 atoms): 7 to 75 s each on 4 vCPUs (AMD EPYC, Intel Xeon).", "search by a learned potential (OrbMol-v2) plus a model of solvation, 3 runs (2 to 8 atoms): 11 to 142 s each on 4 vCPUs (AMD EPYC, Intel Xeon).", "ωB97M-V/def2-QZVPPD single point in SMD water, in PySCF, 7 runs (21 atoms): 141 to 234 s each on 16 vCPUs (AMD EPYC, Intel Xeon).", "ωB97M-V/def2-QZVPPD single point in SMD water, in PySCF, 2 runs (10 to 11 atoms): 50 to 153 s each on 4 vCPUs (AMD EPYC)."]}